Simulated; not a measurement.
{"formula": "Eu2Mn5Al12", "space_group": "R-3m", "property": "magnetic moments under pressure", "method": {"name": "r²SCAN, from cells of slightly less and more volume with the shape and atoms relaxed, at 0 K", "program": "dft", "known_error": "In our tests of r²SCAN on three strongly magnetic metals, the net moment's fall with pressure was within 12% of the measured one in two of them, but three times too small in YFe₂, and in 29 crystals whose d ln m/d ln V was 1 or more, another meta-GGA found no magnetic order in half, and typically differed by a factor of two in the rest."}, "notes": ["The remaining notes are on the crystal's structure and ground state.", "r²SCAN puts Eu's filled 4f levels too high, which narrows the gap of a compound of divalent Eu or closes it, and its volume can be 5% too small.", "r²SCAN can give a metal moments that are too large, or that the real one lacks, and can choose the wrong order."], "caution": "The crystal's structure or ground state is in some doubt; see the notes after the results.", "structure": {"cell": {"a": 9.122, "c": 13.348}, "sites": [["Eu", "6c", 0, 0, 0.3459], ["Mn", "6c", 0, 0, 0.0989], ["Mn", "9d", 0.5, 0, 0.5], ["Al", "18f", 0.285, 0, 0], ["Al", "18h", 0.1574, 0.8426, 0.1827]], "relaxed_in": "r²SCAN", "starting_structure": "a calculated one from the Materials Project"}, "values": {"log_moment_slope_with_log_volume": 0.56, "hydrostatic_bulk_modulus_GPa": 80.7}, "ground_state": {"method": "r²SCAN", "program": "dft", "energy_above_hull_meV_per_atom": 19, "magnetic_order": "ferrimagnetic", "kind_of_order_is_decided_in_this_method": false}, "notes_on_the_results": {"notes": ["With 2% less and more volume (steps of 0.02 in ln V), and the shape and atoms relaxed, in the same magnetic order, the pressure changes by +1.68 and −1.54 GPa, which is a bulk modulus of 80.7 GPa. Each 1% of volume changes a by 0.34% and c by 0.33%.", "The integral of the spin density's size, which is 1.71 μB per atom, changes by −1.13% when squeezed and by +1.10% when stretched, so d ln m/d ln V is 0.56. The net moment changes by −0.155 and +0.153 μB per formula unit.", "The remaining notes are on the crystal's structure and ground state.", "The magnetic order is undecided, since the lowest states are too close to rank with confidence.", "In its magnetic order, a distortion shifts atoms by up to 0.08 Å, which is averaged out in the structure that is given."]}, "run_times": {"this_property": ["r²SCAN relaxation in a fixed cell, 5 runs (19 atoms, 7×7×7 k-mesh, spin-polarised): from 43 s (1 step) to 2.4 min (6 steps) on 16 vCPUs (AMD EPYC), summing to 7.6 min."]}}